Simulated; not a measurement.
{"formula": "Sr3NiInO6", "space_group": "C2/c", "property": "Bader charges", "method": {"name": "r²SCAN+U (U = 2.4 eV on Ni), with Bader's analysis of the density", "program": "our DFT code", "known_error": "In our tests on over 100 crystals, our DFT code's and VASP's mean charges of an element differed by 0.01 e in the median, and by about 0.3 e at most, in perchlorates, where our DFT code's match a calculation with all the electrons."}, "notes": ["Sites are numbered by element in the order of the structure's list, and are given only where an element's atoms differ by 0.05 e or more.", "A Bader charge is not an oxidation state: in a salt it's usually smaller, and in an alloy it also counts how the atoms share the space.", "Our own script averages the atoms' charges, and gives any maximum of the density on a bond between two like atoms of a non-metal or metalloid to those atoms.", "The remaining notes are on the crystal's structure and ground state.", "In our tests on oxides, the gap in r²SCAN with a U missed measured ones by 0.5 eV on average, and was about as often too wide as too narrow.", "r²SCAN+U can choose the wrong magnetic order, or give one to a crystal that really has none.", "With a U, an order of the d orbitals can distort a crystal far more than it really does."], "caution": "The crystal's structure or ground state is in some doubt; see the notes after the results.", "structure": {"cell": {"a": 9.063, "b": 9.616, "c": 6.85, "beta": 92.45}, "sites": [["Sr", "4e", 0, 0.1192, 0.25], ["Sr", "8f", 0.1864, 0.4333, 0.3794], ["Ni", "4c", 0.25, 0.25, 0], ["In", "4e", 0, 0.7446, 0.25], ["O", "8f", 0.0696, 0.3469, 0.0452], ["O", "8f", 0.1258, 0.0929, 0.9135], ["O", "8f", 0.2221, 0.3214, 0.7048]], "relaxed_in": "r²SCAN+U (U = 2.4 eV on Ni)", "starting_structure": "a calculated one from the Materials Project"}, "values": {"mean_charges_e": {"Sr": 1.59, "Ni": 1.35, "In": 1.81, "O": -1.32}, "charges_of_unlike_sites_e": {"O1": -1.29, "O2": -1.3, "O3": -1.37}, "mean_basin_volumes_Å3": {"Sr": 15.9, "Ni": 7.6, "In": 13.0, "O": 13.5}}, "ground_state": {"method": "r²SCAN+U", "program": "our DFT code", "energy_above_hull_meV_per_atom": 0, "magnetic_order": "ferromagnetic", "kind_of_order_is_decided_in_this_method": false}, "notes_on_the_results": {"notes": ["The remaining notes are on the crystal's structure and ground state.", "The crystal's relaxation began in space group R-3c with 22 atoms in the primitive cell, and didn't keep that symmetry.", "The magnetic order is undecided, since the lowest states are too close to rank with confidence.", "The gap depends on the order: in r²SCAN+U and on the same k-points, another state, with opposed spins and no net moment, has a gap that is 0.09 eV wider."]}, "run_times": {"this_property": ["Our DFT code, r²SCAN+U single point with Bader charges (88 atoms, 80 k-points, spin-polarised): 9.6 min on 32 vCPUs (AMD EPYC)."]}}